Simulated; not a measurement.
{"formula": "La12Co5Bi", "space_group": "Immm", "property": "magnetic ground state among collinear orders", "method": {"name": "r²SCAN", "program": "dft", "known_error": "On metals of V to Ni other than oxides and halides in our tests, it told rightly whether a magnet has a net moment or is an antiferromagnet in 82 of 96, made strong magnets' net moments 14% too large on average, and gave moments to 13 of 22 that have no magnetic order. Its competing phases and elements may have used any of our builds. Put on one zero, their energies agreed within 0.13 meV per atom in nine of ten, but about one magnetic run in fifty ended in another state."}, "notes": ["The moments are spins alone, and a site's is that within a sphere whose radius is about 0.4 of its atom's shortest bond.", "A label such as La2 counts that element's sites, in the structure's order.", "The values with spin–orbit coupling rest on a further run, with no atom moved and the spins started along c. All the others leave it out.", "The polarisation is averaged over about 0.1 eV.", "Moments that are too large can reverse the polarisation's sign, as they do in iron.", "r²SCAN puts the magnetic metals Cr, Fe and Co too low in energy beside many of their compounds, so one that has been made can seem unstable, most of all where that element is among its competing phases.", "In our tests r²SCAN made most magnetic metals' net moments too large, a few by over half. A weak moment can be several times too large, and even a large one may not be real."], "caution": "Some of these results are doubtful; see the notes after them.", "values": {"magnetic_order": "ferrimagnetic", "kind_of_order_is_decided_in_this_method": true, "net_moment_μB_per_formula_unit": 0.26, "magnetisation_T": 0.006, "site_moments_μB": {"La2": -0.04, "La3": -0.08, "Co1": -0.46, "Co2": -0.12, "Co3": 1.0}, "spin_polarisation_at_fermi_level_percent": 3, "with_spin_orbit": {"sizes_of_spin_moments_μB": {"Co": {"from": 0.11, "to": 0.99}}, "net_spin_moment_μB_per_formula_unit": 0.23}, "without_it_on_the_same_k_points": {"sizes_of_spin_moments_μB": {"Co": {"from": 0.12, "to": 1.0}}, "net_spin_moment_μB_per_formula_unit": 0.22}, "list_of_orders": [{"order": "the ground state's order (spins opposed in all of the Co1–Co3 pairs at 5.11 Å)", "energy_meV_per_magnetic_atom": 0}, {"order": "another order (0.9 μB on only 2/3 of the Co)", "energy_meV_per_magnetic_atom": 12.7}, {"order": "no moments", "energy_meV_per_magnetic_atom": 67}]}, "structure": {"cell": {"a": 9.954, "b": 10.179, "c": 10.296}, "sites": [["La", "8l", 0, 0.1853, 0.1867], ["La", "8m", 0.3185, 0, 0.3242], ["La", "8n", 0.3048, 0.1806, 0], ["Co", "2a", 0, 0, 0], ["Co", "4g", 0, 0.3638, 0], ["Co", "4j", 0.5, 0, 0.113], ["Bi", "2c", 0.5, 0.5, 0]], "relaxed_in": "r²SCAN", "starting_structure": "a calculated one from the Alexandria database"}, "ground_state": {"method": "r²SCAN", "program": "dft", "energy_above_hull_meV_per_atom": 57}, "notes_on_the_results": {"notes": ["By their coarse meshes of k-points, the list's energies can be several meV off.", "This is the lowest state found from 11 collinear starts. The list's distances and energies, per magnetic atom, are from rougher runs with fewer k-points, on the structure relaxed from parallel spins. Some spins of a parallel start turned over by themselves, so there is no relaxed parallel state to compare with. The atoms that count as magnetic here are 2/5 of the Co."]}}